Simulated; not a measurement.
{"formula": "Cu2HgGeS4", "space_group": "I-42m", "property": "self-trapping of a carrier as a small polaron", "of": {"carrier": "electron"}, "method": {"name": "r²SCAN supercell at one k-point, searched from several distortions in PBEsol, with the carrier's self-interaction avoided by taking its energy from an orbital of the distorted, neutral cell and its forces from a run with a twentieth of it, and corrected for the cell's size", "program": "VASP 6.6.1, with our DFT code for the permittivities, and pydefect 0.10.1 for the correction", "known_error": "In 34 cases in oxides and halides, of which only three were free holes, it agreed with measurement on whether a carrier traps itself."}, "notes": ["A starting distortion around a single atom was calculated for Hg and Ge, and for no other element.", "The values leave out spin–orbit coupling.", "The remaining notes are on the crystal's structure and ground state.", "The ground state's two gaps alone don't show whether spin–orbit coupling has inverted the bands.", "r²SCAN puts Cu's and Ag's filled d levels too high, so such a compound's gap is typically 0.6 to 1.1 eV too narrow, and can close."], "structure": {"cell": {"a": 5.507, "c": 10.492}, "sites": [["Cu", "4d", 0, 0.5, 0.25], ["Hg", "2a", 0, 0, 0], ["Ge", "2b", 0, 0, 0.5], ["S", "8i", 0.2251, 0.2251, 0.365]], "relaxed_in": "r²SCAN", "starting_structure": "a measured one from the Crystallography Open Database"}, "values": {"trapping_energy_eV": 0.0}, "ground_state": {"method": "r²SCAN", "program": "our DFT code", "energy_above_hull_meV_per_atom": 0, "magnetic_order": "none"}, "notes_on_the_results": {"notes": ["The supercell has 48 atoms, and its images lie 10.2 Å apart. In that cell, at one mean-value k-point, away from Γ, VASP relaxed two starting distortions with PBEsol, in which none bound the electron, and then the likeliest of them with r²SCAN. In r²SCAN, at that k-point, the undistorted cell's lowest empty orbital is 52% on S, 22% on Hg, 13% on Cu and 13% on Ge, counting only what lies within spheres about the atoms, which would miss much of it if it is s-like.", "No self-trapped electron was found. Held on and around one Ge (one with 4 S neighbours), it costs 0.90 eV more than a free electron at the conduction-band bottom, and is on the verge of spreading out. So the trapping energy is given as 0. A large polaron, wider than the cell, isn't ruled out."]}, "run_times": {"this_property": ["Our DFT code, r²SCAN DFPT permittivity and Born charges with their ground state (8 atoms, 75 k-points): 5.3 min on 4 vCPUs (AMD EPYC).", "Our DFT code, r²SCAN DFPT Γ-point phonons with their ground state (8 atoms, 75 k-points): 6.4 min on 16 vCPUs (AMD EPYC).", "pydefect, finite-size charge corrections, 2 runs: 2 s each on 4 vCPUs (Intel Xeon)."]}}